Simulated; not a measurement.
{"formula": "Ta2Pd9Te", "space_group": "P4/mmm", "property": "optical response and colour of a metal", "method": {"name": "r²SCAN", "program": "dft", "known_error": "In our tests on 21 metals, its reflectance near 633 nm missed the measured one by 4 percentage points in the median, but by 19 to 28 in copper, TiN and AuAl₂, and in an earlier test by 38 in VN."}, "notes": ["The spectrum is that of independent particles, without local fields or spin–orbit coupling. The free electrons' damping isn't calculated, but taken as 0.1 eV. The transitions between bands are smeared by 0.1 eV, and their lifetimes, which would smooth peaks and dips, are left out.", "A reflectance is a flat surface's at normal incidence, and the colour is that of its mirror reflection in daylight. They and ε are means over polarisations. The film is free-standing and has that mean ε, and the sunlight is AM1.5G. The sphere is far smaller than the wavelength, and a value for a range is a mean over photon energy. The dip is the lowest clear local minimum from 390 to 750 nm, and its place is only rough.", "The lowest plasmon is taken as the first energy at which ε₁ rises through zero with an ε₂ under 2, or under 5 if that zero is sharp. The strongest peak of energy loss can lie far higher. Over 8 eV ε₁ often grazes zero, so the plasmon can be many eV wide, and another zero could have counted. Its energy hasn't been tested against measurement."], "structure": {"cell": {"a": 3.954, "c": 12.237}, "sites": [["Ta", "2g", 0, 0, 0.3326], ["Pd", "1c", 0.5, 0.5, 0], ["Pd", "2e", 0, 0.5, 0.5], ["Pd", "2h", 0.5, 0.5, 0.3444], ["Pd", "4i", 0, 0.5, 0.1877], ["Te", "1a", 0, 0, 0]], "relaxed_in": "r²SCAN", "starting_structure": "a calculated one from the Alexandria database"}, "values": {"unscreened_plasma_energy_of_free_electrons_eV": 2.59, "least_unscreened_plasma_energy_over_polarisations_eV": 1.86, "polarisation_of_plasmon_and_onset": "across c", "lowest_plasmon_eV": 11.82, "interband_onset_eV": null, "reflectance_percent": {"450 nm": 55, "550 nm": 59, "633 nm": 58, "650 nm": 59}, "permittivity_at_633_nm": {"ε1": 6.5, "ε2": 31}, "dip_in_reflectance": {"wavelength_nm": 440, "reflectance_percent": 54}, "interband_ε2": {"0.5 eV": 49, "0.75 eV": 29, "1 eV": 25, "1.25 eV": 28, "1.5 eV": 36, "2 eV": 30, "3 eV": 23, "5 eV": 8.4}, "colour_CIELAB": {"L*": 81, "a*": -3, "b*": 2, "C*": 4}, "sunlight_absorbed_by_an_opaque_piece_percent": 42, "daylight_through_a_10_nm_film_percent": 14, "width_of_hyperbolic_range_eV": 0.0, "absorption_of_a_small_sphere_in_water_um2_per_um3": {"400 to 700 nm": 9.6, "700 to 1350 nm": 2.7}, "mean_interband_ε2_from_800_to_2500_nm": 31}, "ground_state": {"method": "r²SCAN", "program": "dft", "energy_above_hull_meV_per_atom": 47, "magnetic_order": "none"}, "notes_on_the_results": {"notes": ["The free electrons' plasma energy is 2.59 eV (2.9 across c and 1.9 along c). The plasmon is given for light polarised across c, where the crystal conducts best. That polarisation's ε₁ first rises through zero at 0.35 eV, but with an ε₂ of 76 that is too damped to count as a plasmon. The lowest zero that is sharp, or has little loss, is the plasmon at 11.82 eV.", "Up to 8 eV, the mean ε₂ of the transitions between bands has local peaks of 50 at 0.4 eV and 38 at 1.7 eV. For light polarised across c, the ε₂ of the transitions between bands is already over 1 at 0.3 eV, the lowest energy that is looked at, so no onset is given. A clear window, in which it stays under 1 just above the plasmon, is looked for only where the plasmon lies under 5 eV.", "At 633 nm, depending on the polarisation, it reflects 59% across c and 56% along c, a contrast of 2 points by the unrounded values.", "The absorption of a small sphere of it in water has no strong, clear peak between 0.5 and 5 eV, but rises to 64 μm² per μm³ by 5 eV. The sphere's plasmon needs ε₁ near −3.5 and a small ε₂.", "From 2.33 eV to 2.63 eV, ε₁ is negative for one polarisation and positive for another, and that is the widest of several such stretches. But to count as hyperbolic it has to be larger in size than ε₂ in both, and no such range is 0.05 eV wide. Within that stretch it comes nearest at 2.46 eV, where ε is −2.3 + 27i across c and 2.7 + 30i along c."]}, "run_times": {"this_property": ["r²SCAN single point with independent-particle optics (12 atoms, 324 k-points, 162-point k-mesh for the optics, 216 bands, k·p interpolation between the k-points): 3.1 min on 4 vCPUs (AMD EPYC)."]}}